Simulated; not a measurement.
{"series": "Ions by the loss of Br from MCpBr3, in the gas", "what_changes": "the central atom, M", "about": "These values are gathered from the members' own records, and the series may have further members that aren't given here. A pair of members is compared in the methods that have both. The methods disagree on it if two put it in opposite orders, each by more than any stated margin, and it's otherwise too close to tell if one is within that margin. Signs are counted likewise. A percentage is null where the mean size is within the margin. Agreement between methods doesn't show that they're right.", "quantities": [{"quantity": "the threshold at 0 K of dissociative attachment, with the electron on what is lost, in eV", "methods_and_checks": ["A threshold is the least energy that an electron has to bring for the parts at rest, with no barrier or resonance calculated, and a negative one means that the step gives out energy. Single points in PySCF, in a triple-zeta basis with diffuse functions (quadruple zeta for CCSD(T)), on ωB97X-D3(BJ) structures, with a shared spin–orbit shift and, unless the value is vertical, zero-point energy. A member may never have been made. Each ion has the lowest form that any start reached. Other isomers weren't searched for, and may lie lower. Thresholds of attachment aren't checked against measurements."], "members": [{"member": "e⁻ + TiCpBr3 → TiCpBr2 + Br⁻", "ωB97M-V": -0.6, "PBE0-D3(BJ)": -0.35, "r²SCAN-D4": -0.11, "B2GP-PLYP-D3(BJ)": 0.08}, {"member": "e⁻ + ZrCpBr3 → ZrCpBr2 + Br⁻", "ωB97M-V": 0.69, "PBE0-D3(BJ)": 0.76, "r²SCAN-D4": 0.75, "B2GP-PLYP-D3(BJ)": 0.94}, {"member": "e⁻ + HfCpBr3 → HfCpBr2 + Br⁻", "ωB97M-V": 1.04, "PBE0-D3(BJ)": 1.06, "r²SCAN-D4": 1.02, "B2GP-PLYP-D3(BJ)": 1.24}], "agreement": {"margin": 0.05, "all methods": {"on_each_member's_sign": {"agree": 2, "disagree": 1}, "on_each_pair's_order": {"agree": 3, "disagree": 0}}, "PBE0-D3(BJ) against ωB97M-V": {"on_each_member's_sign": {"agree": 3, "disagree": 0}, "on_each_pair's_order": {"agree": 3, "disagree": 0}, "mean_difference": 0.113, "mean_absolute_difference_as_percent_of_the_mean_size": 14.6, "mean_absolute_difference_in_changes_between_members_as_percent_of_their_mean_size": 14.0}, "r²SCAN-D4 against ωB97M-V": {"on_each_member's_sign": {"agree": 3, "disagree": 0}, "on_each_pair's_order": {"agree": 3, "disagree": 0}, "mean_difference": 0.177, "mean_absolute_difference_as_percent_of_the_mean_size": 24.5, "mean_absolute_difference_in_changes_between_members_as_percent_of_their_mean_size": 31.1}, "B2GP-PLYP-D3(BJ) against ωB97M-V": {"on_each_member's_sign": {"agree": 2, "disagree": 1}, "on_each_pair's_order": {"agree": 3, "disagree": 0}, "mean_difference": 0.377, "mean_absolute_difference_as_percent_of_the_mean_size": 48.5, "mean_absolute_difference_in_changes_between_members_as_percent_of_their_mean_size": 29.3}}}, {"quantity": "the threshold at 0 K of dissociative ionisation, in eV", "methods_and_checks": ["A threshold is the least energy that an electron has to bring for the parts at rest, with no barrier or resonance calculated, and a negative one means that the step gives out energy. Single points in PySCF, in a triple-zeta basis with diffuse functions (quadruple zeta for CCSD(T)), on ωB97X-D3(BJ) structures, with a shared spin–orbit shift and, unless the value is vertical, zero-point energy. A member may never have been made. Each ion has the lowest form that any start reached. Other isomers weren't searched for, and may lie lower. The check that follows covers only the members that are marked as within it. On 16 measured thresholds of dissociative ionisation (of halomethanes, three hydrides and three carbonyls), ωB97M-V is off by a mean of 0.25 eV (2.1%), which passes the limit of 3% that was set beforehand, as do its trends."], "members": [{"member": "e⁻ + TiCpBr3 → TiCpBr2⁺ + Br + 2 e⁻", "ωB97M-V": 10.48, "PBE0-D3(BJ)": 10.57, "r²SCAN-D4": 10.66, "B2GP-PLYP-D3(BJ)": 10.64}, {"member": "e⁻ + ZrCpBr3 → ZrCpBr2⁺ + Br + 2 e⁻", "ωB97M-V": 10.81, "PBE0-D3(BJ)": 10.84, "r²SCAN-D4": 10.92, "B2GP-PLYP-D3(BJ)": 10.96}, {"member": "e⁻ + HfCpBr3 → HfCpBr2⁺ + Br + 2 e⁻", "ωB97M-V": 10.95, "PBE0-D3(BJ)": 11.0, "r²SCAN-D4": 11.1, "B2GP-PLYP-D3(BJ)": 11.1}], "agreement": {"margin": 0.05, "all methods": {"on_each_member's_sign": {"agree": 3, "disagree": 0}, "on_each_pair's_order": {"agree": 3, "disagree": 0}}, "PBE0-D3(BJ) against ωB97M-V": {"on_each_member's_sign": {"agree": 3, "disagree": 0}, "on_each_pair's_order": {"agree": 3, "disagree": 0}, "mean_difference": 0.0567, "mean_absolute_difference_as_percent_of_the_mean_size": 0.5, "mean_absolute_difference_in_changes_between_members_as_percent_of_their_mean_size": 12.8}, "r²SCAN-D4 against ωB97M-V": {"on_each_member's_sign": {"agree": 3, "disagree": 0}, "on_each_pair's_order": {"agree": 3, "disagree": 0}, "mean_difference": 0.147, "mean_absolute_difference_as_percent_of_the_mean_size": 1.4, "mean_absolute_difference_in_changes_between_members_as_percent_of_their_mean_size": 14.9}, "B2GP-PLYP-D3(BJ) against ωB97M-V": {"on_each_member's_sign": {"agree": 3, "disagree": 0}, "on_each_pair's_order": {"agree": 3, "disagree": 0}, "mean_difference": 0.153, "mean_absolute_difference_as_percent_of_the_mean_size": 1.4, "mean_absolute_difference_in_changes_between_members_as_percent_of_their_mean_size": 2.1}}}, {"quantity": "the threshold at 0 K of dissociative attachment, with the electron on what remains, in eV", "methods_and_checks": ["A threshold is the least energy that an electron has to bring for the parts at rest, with no barrier or resonance calculated, and a negative one means that the step gives out energy. Single points in PySCF, in a triple-zeta basis with diffuse functions (quadruple zeta for CCSD(T)), on ωB97X-D3(BJ) structures, with a shared spin–orbit shift and, unless the value is vertical, zero-point energy. A member may never have been made. Each ion has the lowest form that any start reached. Other isomers weren't searched for, and may lie lower. Thresholds of attachment aren't checked against measurements."], "members": [{"member": "e⁻ + TiCpBr3 → TiCpBr2⁻ + Br", "note": "ωB97M-V lies 0.42 eV outside the other functionals' range for this value, so the main value is unsure. In smaller compounds of transition metals where it did so, CCSD(T) usually lay towards the others.", "ωB97M-V": 0.86, "PBE0-D3(BJ)": 1.28, "r²SCAN-D4": 1.68, "B2GP-PLYP-D3(BJ)": 1.81}, {"member": "e⁻ + ZrCpBr3 → ZrCpBr2⁻ + Br", "note": "The singlet of ZrCpBr2⁻ lies too close to its triplet to be sure of its spin.", "ωB97M-V": 2.8, "PBE0-D3(BJ)": 2.88, "r²SCAN-D4": 2.93, "B2GP-PLYP-D3(BJ)": 3.16}, {"member": "e⁻ + HfCpBr3 → HfCpBr2⁻ + Br", "note": "The methods disagree on the spin of HfCpBr2⁻: the triplet is lower in PBE0-D3(BJ) and r²SCAN-D4, by up to 0.10 eV. The relaxed HfCpBr2⁻ is taken as the singlet in every method.", "ωB97M-V": 3.44, "PBE0-D3(BJ)": 3.55, "r²SCAN-D4": 3.6, "B2GP-PLYP-D3(BJ)": 3.61}], "agreement": {"margin": 0.05, "all methods": {"on_each_member's_sign": {"agree": 3, "disagree": 0}, "on_each_pair's_order": {"agree": 3, "disagree": 0}}, "PBE0-D3(BJ) against ωB97M-V": {"on_each_member's_sign": {"agree": 3, "disagree": 0}, "on_each_pair's_order": {"agree": 3, "disagree": 0}, "mean_difference": 0.203, "mean_absolute_difference_as_percent_of_the_mean_size": 8.6, "mean_absolute_difference_in_changes_between_members_as_percent_of_their_mean_size": 13.2}, "r²SCAN-D4 against ωB97M-V": {"on_each_member's_sign": {"agree": 3, "disagree": 0}, "on_each_pair's_order": {"agree": 3, "disagree": 0}, "mean_difference": 0.37, "mean_absolute_difference_as_percent_of_the_mean_size": 15.6, "mean_absolute_difference_in_changes_between_members_as_percent_of_their_mean_size": 26.7}, "B2GP-PLYP-D3(BJ) against ωB97M-V": {"on_each_member's_sign": {"agree": 3, "disagree": 0}, "on_each_pair's_order": {"agree": 3, "disagree": 0}, "mean_difference": 0.493, "mean_absolute_difference_as_percent_of_the_mean_size": 20.8, "mean_absolute_difference_in_changes_between_members_as_percent_of_their_mean_size": 30.2}}}]}